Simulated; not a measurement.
{"formula": "Na3PdGa3O8", "space_group": "R-3m", "property": "refractive index and optical absorption", "method": {"name": "r²SCAN by independent particles, moved to HSE06's gap, without excitons, local fields, phonons or spin–orbit coupling", "program": "dft", "known_error": "In our tests on 54 crystals with direct gaps over 1.2 eV, it missed the refractive index measured below the gap by 3% on average, while Abbe numbers were about a quarter too high, and absorption near the edge was often only half the measured."}, "notes": ["If this gap lies between the filled and the empty d levels of Pd, excitations within that shell can absorb light far below it.", "The onsets share the error of HSE06's gap. We have no test on such crystals, and in our tests on nine compounds of Pd, Pt or Ir without moments, none an oxide, fluoride or chloride, HSE06 missed the measured gap by 0.3 eV on average, either way.", "Coordinates of k are in the reciprocal axes of the conventional cell.", "The remaining notes are on the crystal's structure and ground state.", "In our tests on compounds of Rh, Ir, Pd, Pt or Au with oxygen or a halogen, the gap in r²SCAN was typically 30 to 50% narrower than HSE06's, which may itself be too wide."], "structure": {"cell": {"a": 5.958, "c": 16.108}, "sites": [["Na", "9d", 0.5, 0, 0.5], ["Pd", "3a", 0, 0, 0], ["Ga", "9e", 0.5, 0, 0], ["O", "6c", 0, 0, 0.2678], ["O", "18h", 0.1666, 0.8334, 0.0642]], "relaxed_in": "r²SCAN", "starting_structure": "a calculated one from the Alexandria database"}, "values": {"refractive_index_at_long_wavelengths": 1.97, "electronic_permittivity": 3.88, "refractive_index_at_589_nm": 2.03, "refractive_index_at_589_nm_by_polarisation": {"across c": 2.1, "along c": 1.89}, "birefringence_at_long_wavelengths": 0.182, "birefringence_at_589_nm": 0.209, "abbe_number": 22, "onset_of_direct_absorption_at_1_per_μm_eV": 4.14, "onset_above_band_gap_eV": 0.61, "onset_of_direct_absorption_at_10_per_μm_eV": 4.61, "direct_absorption_at_589_nm_per_μm": 0, "efficiency_of_an_ideal_solar_cell_0.5_μm_thick_by_direct_absorption_percent": 0.0}, "ground_state": {"method": "r²SCAN", "program": "dft", "energy_above_hull_meV_per_atom": 0, "magnetic_order": "none"}, "notes_on_the_results": {"notes": ["Every transition is moved up by 1.32 eV, which makes the least direct gap 3.99 eV, as in HSE06. The band gap in HSE06 is 3.53 eV, and without phonons nothing is absorbed between the two.", "The transition across r²SCAN's least direct gap, at the zone-boundary point k = (0, 0.5, 1), is forbidden or nearly so: its Kane energy 2|p|²/m is under 0.01 eV. The first transition at that point whose mean Kane energy is 1 eV or more lies 0.61 eV higher.", "Some polarisation reaches 1 per μm at 4.10 eV, and at 4.25 eV all of them do, a spread of 0.15 eV. By axis, it is first reached at 4.25 eV across c and 4.10 eV along c. In between, the strongest absorption falls back to 1.5 per μm, at 4.25 eV.", "Up to 11 eV, the mean ε₂, smoothed by 0.1 eV, has a peak of 6.0 at 5.7 eV."]}, "run_times": {"this_property": ["HSE06 single point (15 atoms, 4×4×4 k-mesh): 10 s on 16 vCPUs (AMD EPYC).", "r²SCAN single point with independent-particle optics (15 atoms, 100 k-points, 111 bands, k·p interpolation between the k-points): 54 s on 4 vCPUs (Intel Xeon).", "r²SCAN single point with independent-particle optics (15 atoms, 100 k-points, 1 k-point for the optics, 28 empty bands): 15 s on 4 vCPUs (Intel Xeon).", "Together these used 7.3 vCPU-minutes."]}}